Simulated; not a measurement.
{"formula": "Ba4BiSe2", "space_group": "I4_1/amd", "property": "a calculation that gave no result", "of": {"calculation": "magnetocrystalline anisotropy", "settings": {"functional": "r2SCAN", "self-consistent": false}}, "method": {"name": "magnetocrystalline anisotropy, for the crystal as relaxed in r²SCAN+rVV10", "program": "dft"}, "caution": "The crystal's structure or ground state is in some doubt; see the notes after the results.", "structure": {"origin_choice": 2, "cell": {"a": 10.62, "c": 10.361}, "sites": [["Ba", "16h", 0, 0.0691, 0.1982], ["Bi", "4a", 0, 0.75, 0.125], ["Se", "8d", 0, 0, 0.5]], "relaxed_in": "r²SCAN+rVV10", "starting_structure": "a calculated one from the Alexandria database"}, "ground_state": {"method": "r²SCAN+rVV10", "program": "dft", "energy_above_hull_meV_per_atom": 104, "magnetic_order": "ferromagnetic"}, "notes_on_the_results": {"notes": ["The anisotropy is not settled, since the spins' response to spin–orbit coupling could not be solved.", "The remaining notes are on the crystal's structure and ground state.", "DFT often gives a metal weak moments that the real one lacks, so this one's may not be real."]}, "run_times": {"this_calculation": ["r²SCAN single point with force-theorem magnetic anisotropy, stopped by an error (14 atoms, 4×4×4 k-mesh, spin-polarised): 69 s on 16 vCPUs (AMD EPYC)."]}}